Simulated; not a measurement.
{"formula": "AgHg2AlTe4", "space_group": "I-42m", "property": "Seebeck coefficient against doping and temperature", "of": {"carriers": "electrons"}, "method": {"name": "Boltzmann equation at a constant relaxation time, on HSE06's bands with spin–orbit coupling, as our own script fitted them to its levels and r²SCAN's", "program": "The DFT code and BoltzTraP2 26.3.1", "known_error": "In our tests on 16 doped crystals with gaps under 1 eV in r²SCAN, it missed 66 measured coefficients by 20 μV/K in the median, and nine in ten by under 70."}, "notes": ["BoltzTraP2 interpolated the bands from 134 k-points that symmetry leaves distinct, and misses further points near the edges by about 1 meV.", "Each mass is that of one parabolic band with as many electrons and the same conductivity or Seebeck coefficient. Those are of the electrons alone, and count the undoped crystal's own among them.", "The values without an axis are for grains of all orientations side by side.", "While one sign of carrier conducts, the coefficient depends on how the relaxation time changes with energy, and not on its length. The second set of values has scattering in proportion to the density of states, which in doped crystals missed measurements by more, nearly always falling short, and sometimes had the wrong sign.", "Doping only moves the Fermi level in the static crystal's bands, which is crude at 10²¹ per cm³. Phonon drag and polarons are left out, and whether the crystal can be so doped or so heated isn't calculated.", "The remaining notes are on the crystal's structure and ground state.", "The ground state's two gaps alone don't show whether spin–orbit coupling has inverted the bands.", "r²SCAN+rVV10 puts Cu's and Ag's filled d levels too high, so such a compound's gap is typically 0.6 to 1.1 eV too narrow, and can close.", "With spin–orbit coupling a gap in r²SCAN+rVV10 is usually too narrow, unless the bands are inverted, so it needn't be nearer the real one than the gap without."], "caution": "Some of these results are doubtful; see the notes after them.", "structure": {"cell": {"a": 6.433, "c": 12.531}, "sites": [["Ag", "2a", 0, 0, 0], ["Hg", "4d", 0, 0.5, 0.25], ["Al", "2b", 0, 0, 0.5], ["Te", "8i", 0.2401, 0.2401, 0.3834]], "relaxed_in": "r²SCAN+rVV10", "starting_structure": "a calculated one from the Alexandria database"}, "values": {"net_doping_per_cm3": [1e+18, 1e+19, 1e+20, 1e+21], "seebeck_coefficient_microvolt_per_K": {"300 K": [-171, -54, null, null], "600 K": [-261, -108, null, null], "900 K": [-321, -163, -100, null]}, "seebeck_coefficient_with_scattering_by_density_of_states_microvolt_per_K": {"300 K": [-119, -19, null, null], "600 K": [-196, -47, null, null], "900 K": [-246, -78, 13, null]}, "seebeck_coefficient_by_axis_microvolt_per_K": {"a": {"300 K": [-171, -54, null, null], "600 K": [-261, -108, null, null], "900 K": [-321, -163, -101, null]}, "c": {"300 K": [-171, -54, null, null], "600 K": [-261, -108, null, null], "900 K": [-321, -164, -99, null]}}, "conductivity_over_relaxation_time_1e18_per_ohm_m_s": {"300 K": [0.34, 2.6, null, null], "600 K": [0.3, 2.4, null, null], "900 K": [0.26, 2.2, 14, null]}, "conductivity_over_relaxation_time_by_axis_1e18_per_ohm_m_s": {"a": {"300 K": [0.35, 2.7, null, null], "600 K": [0.31, 2.5, null, null], "900 K": [0.27, 2.3, 15, null]}, "c": {"300 K": [0.31, 2.4, null, null], "600 K": [0.27, 2.3, null, null], "900 K": [0.24, 2.1, 13, null]}}, "undoped_seebeck_coefficient_microvolt_per_K": {"600 K": -444, "900 K": -290}, "undoped_seebeck_coefficient_with_scattering_by_density_of_states_microvolt_per_K": {"600 K": -601, "900 K": -394}, "undoped_seebeck_coefficient_by_axis_microvolt_per_K": {"a": {"600 K": -457, "900 K": -301}, "c": {"600 K": -416, "900 K": -268}}, "undoped_conductivity_over_relaxation_time_1e18_per_ohm_m_s": {"600 K": 0.0027, "900 K": 0.051}, "undoped_conductivity_over_relaxation_time_by_axis_1e18_per_ohm_m_s": {"a": {"600 K": 0.0027, "900 K": 0.053}, "c": {"600 K": 0.0025, "900 K": 0.048}}, "undoped_carriers_of_each_sign_per_cm3": {"600 K": 7500000000000000.0, "900 K": 1.7e+17}, "fermi_level_above_the_conduction_band_bottom_eV": {"300 K": [0.03, 0.19, null, null], "600 K": [-0.02, 0.17, null, null], "900 K": [-0.09, 0.14, 0.49, null]}, "conductivity_mass_in_electron_masses": {"300 K": [0.084, 0.11, null, null], "600 K": [0.095, 0.12, null, null], "900 K": [0.11, 0.13, 0.2, null]}, "seebeck_mass_in_electron_masses": {"300 K": [0.074, 0.085, null, null], "600 K": [0.08, 0.091, null, null], "900 K": [0.092, 0.11, 0.26, null]}, "highest_power_factor_over_relaxation_time_1e10_W_per_m_K2_s": {"300 K": 1.9, "600 K": 7.0, "900 K": 15}, "doping_at_that_power_factor_per_cm3": {"300 K": 8e+19, "600 K": 9e+19, "900 K": 1e+20}, "seebeck_coefficient_at_that_power_factor_microvolt_per_K": {"300 K": -39, "600 K": -72, "900 K": -98}, "with_a_coefficient_of_at_least_100_microvolt_per_K": {"highest_power_factor_over_relaxation_time_1e10_W_per_m_K2_s": {"300 K": 1.0, "600 K": 2.8, "900 K": 14}, "doping_at_that_power_factor_per_cm3": {"300 K": 2e+18, "600 K": 7e+18, "900 K": 1e+20}, "seebeck_coefficient_at_that_power_factor_microvolt_per_K": {"300 K": -135, "600 K": -125, "900 K": -101}}, "gap_of_these_bands_eV": 0.74}, "ground_state": {"method": "r²SCAN+rVV10", "program": "dft", "energy_above_hull_meV_per_atom": 2, "magnetic_order": "none"}, "notes_on_the_results": {"notes": ["The bands are r²SCAN's, corrected by a fit to HSE06's own levels at 35 k-points. Near the edges the fit misses a point that is left out of it by about 2 meV, on average.", "The bands have a gap of 0.74 eV, against a gap of 0.35 eV in r²SCAN with spin–orbit coupling. HSE06 was made self-consistent on a thin k-mesh, which can widen a narrow gap by about 0.05 eV.", "Within 0.3 eV of their bottom, the conduction bands have minima at Γ (one valley).", "The undoped values hang on the gap, and the coefficient above all on the assumption that electrons and holes have the same relaxation time. At 600 K they hold only for a perfect crystal, since a real one's defects can outnumber so few carriers. At 300 K the gap is too wide for the sums to give them.", "A null Seebeck coefficient at one doping is where the Fermi level would lie over 0.5 eV beyond the gap, which wasn't calculated.", "The highest power factor is sought among the dopings of 10¹⁷ to 10²¹ per cm³ that give the coefficient the carriers' own sign, and leave the Fermi level within 0.5 eV of the gap. At 300, 600 and 900 K it is still rising at one of those limits. At 300, 600 and 900 K its coefficient is under 100 μV/K in size, so the carriers' own conduction of heat would leave a poor thermoelectric."]}, "run_times": {"this_property": ["r²SCAN single point, 2 runs (8 atoms): 5 s (32 k-points) and 15 s (147 k-points) on 4 vCPUs (AMD EPYC).", "r²SCAN single point with band energies, 2 runs (8 atoms, 5×5×5 k-mesh): 15 s (bands at 3 k-points) and 24 s (bands at 61 k-points) on 4 vCPUs (AMD EPYC).", "r²SCAN+SOC single point with band energies, 4 runs (8 atoms, 75 k-points): from 17 s (bands at 17 k-points) to 40 s (bands at 59 k-points) on 16 vCPUs (AMD EPYC), summing to 1.9 min.", "r²SCAN+SOC single point with band energies (8 atoms, 75 k-points, bands at 5 k-points): 36 s on 4 vCPUs (AMD EPYC).", "Gaussian-process model of a hybrid's correction to the bands, 3 runs: 1 to 2 s each on 4 vCPUs (AMD EPYC), summing to 4 s.", "HSE06+SOC single point with band energies, 2 runs (8 atoms, 16 k-points, light settings): 4.4 min (bands at 12 k-points) and 4.5 min (bands at 18 k-points) on 16 vCPUs (AMD EPYC).", "BoltzTraP2, band interpolation and Boltzmann transport (8 atoms, 8 bands, 134 irreducible k-points): 7 s on 4 vCPUs (AMD EPYC).", "BoltzTraP2, band interpolation and search for valleys (8 atoms, 8 bands, 134 irreducible k-points): 7 s on 4 vCPUs (AMD EPYC).", "Together these used 3.0 vCPU-hours."]}}